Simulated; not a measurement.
{"formula": "KCl", "space_group": "Fm-3m", "property": "relaxed structure and ground state", "method": {"name": "BEEF-vdW", "program": "VASP 6.6.1", "in_general": "The crystal is relaxed with density functional theory in VASP, a plane-wave PAW code, using BEEF-vdW, a nonlocal van der Waals functional that was trained on molecules, solids and surfaces, with spin. DFT starts from a learned potential's guess (PET-MAD or PET-OMat) where that lies near the starting structure, and from the starting structure too where the guess goes far. A few collinear magnetic orders are tried wherever a moment survives, and the relaxation keeps the starting symmetry unless such an order lowers it. All this is at 0 K, for perfectly ordered crystals, without zero-point energy, spin–orbit coupling or a Hubbard U. VASP gives the energies, forces and stresses, and our own optimiser moves the atoms and the cell, with the stress corrected for the finite cutoff."}, "structure": {"cell": {"a": 6.436}, "sites": [["K", "4a", 0, 0, 0], ["Cl", "4b", 0.5, 0.5, 0.5]], "relaxed_in": "BEEF-vdW", "starting_structure": "a measured one from the Crystallography Open Database", "before_relaxation": {"space_group": "Fm-3m", "cell": {"a": 6.288}, "sites": [["K", "4a", 0, 0, 0], ["Cl", "4b", 0.5, 0.5, 0.5]]}}, "values": {"volume_Å3_per_atom": 33.33, "density_g_per_cm3": 1.86, "formation_energy_eV_per_atom": -2.145, "band_gap_eV": 5.14, "least_direct_gap_eV": 5.14, "magnetic_order": "none"}, "measured": ["Measured at 298 K: a = 6.288 Å (Walker et al., American Mineralogist 89, 204, 2004; COD 9003112). The relaxed volume is 7.2% larger."], "notes_on_the_results": {"notes": ["Relaxed KCl: space group Fm-3m, 2 atoms in the primitive cell, 33.33 Å³ per atom, 1.86 g/cm³", "Neighbours: K has 6 Cl at 3.22 Å [KCl₆ octahedron]. Cl has 6 K at 3.22 Å.", "Formation energy: −2.145 eV per atom, from bcc K (space group Im-3m) and Cl₂ molecules.", "Magnetism: no moments survive from a start with parallel spins.", "Band gap (BEEF-vdW): 5.14 eV, direct, at Γ."]}, "run_times": {"this_calculation": ["VASP, BEEF-vdW single point, 2 runs (2 atoms): 8 s (4×4×4 k-mesh, spin-polarised, light settings) and 10 s (7×7×7 k-mesh) on 16 vCPUs (AMD EPYC).", "The learned potential PET-OMat, finite-difference Hessian to precondition DFT's relaxation (2 atoms): 12 s on 4 vCPUs (AMD EPYC).", "VASP, BEEF-vdW relaxation (2 atoms, 4×4×4 k-mesh, 3 steps): 33 s on 16 vCPUs (AMD EPYC).", "VASP, BEEF-vdW single point with band energies (2 atoms, 5×5×5 k-mesh, bands at 49 k-points): 25 s on 16 vCPUs (AMD EPYC).", "Together these used 21 vCPU-minutes."]}}